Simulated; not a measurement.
{"formula": "CdBiSb", "space_group": "P1", "property": "Bader charges", "method": {"name": "r²SCAN+rVV10, with Bader's analysis of the density", "program": "our DFT code", "known_error": "In our tests on over 100 crystals, our DFT code's and VASP's mean charges of an element differed by 0.01 e in the median, and by about 0.3 e at most, in perchlorates, where our DFT code's match a calculation with all the electrons."}, "notes": ["Sites are numbered by element in the order of the structure's list, and are given only where an element's atoms differ by 0.05 e or more.", "A Bader charge is not an oxidation state: in a salt it's usually smaller, and in an alloy it also counts how the atoms share the space.", "Our own script averages the atoms' charges, and gives any maximum of the density on a bond between two like atoms of a non-metal or metalloid to those atoms.", "Electrons between the atoms, as in an electride, count as an atom's unless the density has a maximum there.", "The values leave out spin–orbit coupling."], "caution": "The crystal's structure or ground state is in some doubt; see the notes after the results.", "values": {"mean_charges_e": {"Cd": 0.25, "Bi": 0.02, "Sb": -0.27}, "charges_of_unlike_sites_e": {"Bi1": -0.11, "Bi2": 0.14, "Sb1": -0.24, "Sb2": -0.3}, "mean_basin_volumes_Å3": {"Cd": 22.2, "Bi": 30.9, "Sb": 30.4}}, "structure": {"cell": {"a": 4.459, "b": 6.321, "c": 6.393, "alpha": 81.84, "beta": 74.68, "gamma": 74.43}, "sites": [["Cd", "1a", 0, 0, 0], ["Cd", "1a", 0.0344, 0.6888, 0.653], ["Bi", "1a", 0.5306, 0.4385, 0.9033], ["Bi", "1a", 0.9931, 0.3468, 0.3372], ["Sb", "1a", 0.5031, 0.0773, 0.6016], ["Sb", "1a", 0.4957, 0.7832, 0.2471]], "relaxed_in": "r²SCAN+rVV10", "starting_structure": "a calculated one from the Alexandria database"}, "ground_state": {"method": "r²SCAN+rVV10", "program": "our DFT code", "energy_above_hull_meV_per_atom": 110, "magnetic_order": "none"}, "notes_on_the_results": {"notes": ["The remaining notes are on the crystal's structure and ground state.", "Started from a learned potential's guess instead, DFT relaxes the crystal into another form, with space group P1 and 30.38 Å³ per atom, which is 6 meV per atom lower, and which the energy above the hull doesn't count."]}, "run_times": {"this_property": ["Our DFT code, r²SCAN+rVV10 single point with Bader charges (6 atoms, 600 k-points): 25 s on 16 vCPUs (AMD EPYC)."]}}